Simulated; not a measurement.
{"formula": "YPdTeO6", "space_group": "P-31c", "property": "infrared spectrum", "method": {"name": "r²SCAN, from the harmonic vibrations at Γ and the Born charges, with those charges from Berry phases, and with the electronic permittivity in HSE06", "program": "dft", "known_error": "In our tests of r²SCAN on 200 measured infrared and Raman lines of 41 crystals, half of the frequencies were within 1.6% and nine in ten within 7%, soft ones worst, but no intensity was compared with a measurement; none of those tests was on a magnet."}, "notes": ["In our tests HSE06's electronic permittivity was 5% below the measured one in MnO, and 7 to 25% below PBEsol+U's in four oxides.", "By symmetry, the optical modes are 3A1g + 8Eg, seen in Raman spectra alone; 5A2u + 9Eu, seen in infrared spectra alone; and 4A1u + 5A2g, seen in neither.", "Only a few kinds of bond are examined in naming a mode's motion, so it may also stretch others.", "The magnetic order has less symmetry than the atoms, and the modes are averaged over its domains, so any splitting that it causes is left out.", "The lines are at their harmonic, transverse frequencies. Stability away from Γ wasn't calculated. Intensities are areas, averaged over directions and for a mole of the formula as it's written. A relative one has the largest as 100, and is null where symmetry forbids the line. Brackets give the direction of the field that is absorbed. Only the main shares of the kinetic energy are given.", "The values leave out spin–orbit coupling.", "The remaining notes are on the crystal's structure and ground state.", "r²SCAN can choose the wrong magnetic order, or give one to a crystal that really has none."], "caution": "The crystal's structure or ground state is in some doubt; see the notes after the results.", "values": {"infrared_active_lines": 14, "strongest_line_cm-1": 463, "its_intensity_km_per_mol": 2702, "total_intensity_km_per_mol": 6671, "highest_polar_longitudinal_frequency_cm-1": 709, "lines": [{"frequency_cm-1": 99, "symmetry": "Eg", "relative_intensity": null, "raman_active": true, "kinetic_energy": "Te 38%, Pd 37%, O 26%"}, {"frequency_cm-1": 129, "symmetry": "A2g", "relative_intensity": null, "raman_active": false, "kinetic_energy": "Pd 46%, Te 29%, O 26%"}, {"frequency_cm-1": 140, "symmetry": "Eu (⊥ c)", "relative_intensity": 1, "raman_active": false, "kinetic_energy": "Y 92%"}, {"frequency_cm-1": 159, "symmetry": "A2u (∥ c)", "relative_intensity": 10, "raman_active": false, "kinetic_energy": "Y 55%, O 29%, Pd 15%"}, {"frequency_cm-1": 173, "symmetry": "Eu (⊥ c)", "relative_intensity": 17, "raman_active": false, "kinetic_energy": "Y 78%"}, {"frequency_cm-1": 174, "symmetry": "A2g", "relative_intensity": null, "raman_active": false, "kinetic_energy": "Te 46%, Pd 43%"}, {"frequency_cm-1": 178, "symmetry": "A2u (∥ c)", "relative_intensity": 0, "raman_active": false, "kinetic_energy": "Pd 44%, Te 31%, O 23%"}, {"frequency_cm-1": 202, "symmetry": "Eu (⊥ c)", "relative_intensity": 0, "raman_active": false, "kinetic_energy": "O 87%"}, {"frequency_cm-1": 225, "symmetry": "A1u", "relative_intensity": null, "raman_active": false, "kinetic_energy": "Y 96%"}, {"frequency_cm-1": 235, "symmetry": "Eg", "relative_intensity": null, "raman_active": true, "kinetic_energy": "O 85%"}, {"frequency_cm-1": 268, "symmetry": "A2u (∥ c)", "relative_intensity": 4, "raman_active": false, "kinetic_energy": "O 55%, Te 23%, Y 22%"}, {"frequency_cm-1": 269, "symmetry": "Eu (⊥ c)", "relative_intensity": 18, "raman_active": false, "kinetic_energy": "O 88%"}, {"frequency_cm-1": 293, "symmetry": "A2g", "relative_intensity": null, "raman_active": false, "kinetic_energy": "O 85%"}, {"frequency_cm-1": 294, "symmetry": "Eg", "relative_intensity": null, "raman_active": true, "kinetic_energy": "O 89%"}, {"frequency_cm-1": 307, "symmetry": "Eu (⊥ c)", "relative_intensity": 4, "raman_active": false, "kinetic_energy": "Te 49%, Pd 35%"}, {"frequency_cm-1": 307, "symmetry": "Eg", "relative_intensity": null, "raman_active": true, "kinetic_energy": "Pd 42%, Te 38%, O 20%"}, {"frequency_cm-1": 340, "symmetry": "A1u", "relative_intensity": null, "raman_active": false, "kinetic_energy": "O 100%"}, {"frequency_cm-1": 371, "symmetry": "A1g", "relative_intensity": null, "raman_active": true, "kinetic_energy": "O 100%"}, {"frequency_cm-1": 407, "symmetry": "Eu (⊥ c)", "relative_intensity": 11, "raman_active": false, "kinetic_energy": "O 96%"}, {"frequency_cm-1": 419, "symmetry": "Eg", "relative_intensity": null, "raman_active": true, "kinetic_energy": "O 97%"}, {"frequency_cm-1": 463, "symmetry": "Eu (⊥ c)", "relative_intensity": 100, "raman_active": false, "kinetic_energy": "O 87%"}, {"frequency_cm-1": 474, "symmetry": "Eg", "relative_intensity": null, "raman_active": true, "kinetic_energy": "O 90%"}, {"frequency_cm-1": 495, "symmetry": "A2u (∥ c)", "relative_intensity": 20, "raman_active": false, "kinetic_energy": "O 83%"}, {"frequency_cm-1": 519, "symmetry": "A2g", "relative_intensity": null, "raman_active": false, "kinetic_energy": "O 92%"}, {"frequency_cm-1": 534, "symmetry": "A1g", "relative_intensity": null, "raman_active": true, "kinetic_energy": "O 100%"}, {"frequency_cm-1": 538, "symmetry": "A1u", "relative_intensity": null, "raman_active": false, "kinetic_energy": "O 99%"}, {"frequency_cm-1": 578, "symmetry": "Eu (⊥ c)", "relative_intensity": 9, "raman_active": false, "kinetic_energy": "O 99%", "motion": "stretches Te–O"}, {"frequency_cm-1": 597, "symmetry": "Eg", "relative_intensity": null, "raman_active": true, "kinetic_energy": "O 99%", "motion": "stretches Te–O"}, {"frequency_cm-1": 599, "symmetry": "A2u (∥ c)", "relative_intensity": 28, "raman_active": false, "kinetic_energy": "O 87%", "motion": "stretches Te–O"}, {"frequency_cm-1": 647, "symmetry": "Eu (⊥ c)", "relative_intensity": 26, "raman_active": false, "kinetic_energy": "O 93%", "motion": "stretches Te–O"}, {"frequency_cm-1": 658, "symmetry": "Eg", "relative_intensity": null, "raman_active": true, "kinetic_energy": "O 93%", "motion": "stretches Te–O"}, {"frequency_cm-1": 700, "symmetry": "A2g", "relative_intensity": null, "raman_active": false, "kinetic_energy": "O 86%", "motion": "stretches Te–O"}, {"frequency_cm-1": 702, "symmetry": "A1u", "relative_intensity": null, "raman_active": false, "kinetic_energy": "O 98%", "motion": "stretches Te–O"}, {"frequency_cm-1": 707, "symmetry": "A1g", "relative_intensity": null, "raman_active": true, "kinetic_energy": "O 100%", "motion": "stretches Te–O"}]}, "structure": {"cell": {"a": 5.25, "c": 9.664}, "sites": [["Y", "2b", 0, 0, 0], ["Pd", "2c", "1/3", "2/3", 0.25], ["Te", "2d", "2/3", "1/3", 0.25], ["O", "12i", 0.024, 0.3674, 0.6377]], "relaxed_in": "r²SCAN", "starting_structure": "a calculated one from the Alexandria database"}, "ground_state": {"method": "r²SCAN", "program": "dft", "energy_above_hull_meV_per_atom": 16, "magnetic_order": "antiferromagnetic"}, "notes_on_the_results": {"notes": ["The Born charges, as means over directions and each element's atoms, are 4.49 for Y, 2.52 for Pd, 5.22 for Te and −2.04 for O. A line's dipole needn't follow from the mean Born charges, since their principal values run from 1.45 to 3.05 for Pd, from 3.30 to 6.18 for Te and from −2.58 to −1.01 for O.", "The remaining notes are on the crystal's structure and ground state.", "A distortion to a lower symmetry strains the crystal by up to 1.9% and shifts atoms by up to 0.07 Å, which is averaged out in the structure that is given.", "Without a U, the gap in r²SCAN of a compound with moments on an open d shell can be several times too narrow."]}, "run_times": {"this_property": ["r²SCAN finite-difference Γ-point phonons with their ground state (18 atoms, 96 k-points, spin-polarised): 10 min on 16 vCPUs (AMD EPYC).", "r²SCAN single point with Berry-phase polarisation, 28 runs (18 atoms, 196 k-points, spin-polarised): 20 to 43 s each on 16 vCPUs (AMD EPYC), summing to 16 min.", "HSE06 single point (18 atoms, 40 k-points, spin-polarised): 54 s on 16 vCPUs (AMD EPYC).", "HSE06 DFPT permittivity and Born charges with their ground state (18 atoms, 40 k-points, further k-points of its own for the field's response, spin-polarised): 6.6 min on 32 vCPUs (AMD EPYC).", "Together these used 11 vCPU-hours."]}}